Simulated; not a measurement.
{"step": "BHF2* → BF2* + H*", "face": "Mo(110)", "about": "Part of a network of reactions for the thermal atomic layer deposition of Mo on itself. The slab was cut from the crystal at rev-vdW-DF2's lattice (a = 3.149 Å), and is 6.7 Å thick, with its lowest 50% of atoms held. In rev-vdW-DF2's tests of this slab with Cl, CO and an adatom, a finer k-mesh than the energies' moved an energy of adsorption by up to 0.03 eV (1.5%), a wider cell (where the site was the same) by 0.02 eV (0.8%), and more held layers by 0.02 eV (0.9%), where the percentages are of those energies' mean size. ", "method": "Plane-wave PAW DFT in our DFT code. rev-vdW-DF2 made the structures and vibrations, from starts that learned potentials proposed, and r²SCAN+rVV10, optB88-vdW and RPBE are single points on those structures. optB88-vdW is close kin to rev-vdW-DF2, so their agreement shows little, and RPBE has no dispersion, so it binds large fragments too weakly. A star marks what is adsorbed. Each fragment is alone in its cell on a clean face, where a film that grows is crowded and rough. Energies are electronic, with no zero-point energy unless they say so. The slab is Mo64, with its lowest 32 atoms held, in a cell of 1.12 nm² by 22.5 Å, with a dipole correction. Its k-mesh is 2×2 shifted for structures and 3×3 for energies, which are extrapolated from a Gaussian smearing of 0.2 eV. Each energy had a search for lower electronic states. rev-vdW-DF2's also tested for a magnet, and the other methods have spin only where it found one. Wavenumbers are with the slab held still, so by the reduced mass the stretch of a bond to one of its atoms is too low, by up to about half where that atom is much the lighter. Reactants and products are each at their lowest found, and apart, from runs that aren't among those timed here. Free molecules and solids were relaxed in rev-vdW-DF2 too, in cells and meshes of their own, and each method has one cutoff for them and the slab. Atoms count as bonded within 1.22 times the sum of their covalent radii plus 0.1 Å, and hollows of different stacking aren't told apart.", "search": "The learned potential PET-MAD began 18 scans and 40 guesses with the bonds half made, and refined the lowest, which it also tried at 24 other places. Another learned potential climbed from 32 copies of the lowest tops. DFT tried 4 of the lowest paths, and a lower one may exist. Moves between sites and conformers are taken to be faster than the step. One calculator jumped between all these structures, which is the likely cause of any warning on its trajectory's energy.", "known_errors": ["Against 15 barriers of small molecules on Ru, Rh, Ir and NiAl, derived from measurements (three are those of functionals that match molecular beams, one of them RPBE), the mean absolute error was 0.41 eV (46% of the mean size) in rev-vdW-DF2, 0.50 (55%) in r²SCAN+rVV10, 0.35 (39%) in optB88-vdW and 0.16 (18%) in RPBE. On average rev-vdW-DF2 put the 7 from the gas 0.56 eV (77%) too low, the 5 splittings on the surface 0.29 eV (31%) too low and the 3 recombinations 0.28 eV (22%) too high. In rev-vdW-DF2, 29 differences between them of over 0.2 eV (0.87 on average) were 58% off, and 86% had the right sign. So rev-vdW-DF2 missed our pass mark (0.2 eV and 25%, with differences under 50% off and 85% right in sign). RPBE met it. Trends between faces are barely tested. No measured case had a halogen, a precursor or a large ligand, or was on Mo or a silicide.", "A random 162 steps were searched again on PET-MAD alone, about three times as hard and from another seed. In rev-vdW-DF2 its top was over 0.1 eV lower (about 14% of a typical barrier) in 24, and that much higher in 11. Only 10 of the lower ones were converged saddles that lead to the products, and those were at most 0.5 eV lower.", "As a test of the program alone, VASP made r²SCAN+rVV10 single points on the same structures for 1099 steps of smaller fragments without spin. Its barriers differed from our DFT code's by a mean 0.004 eV (0.6% of their mean size), and by at most 0.03."], "outcome": "The top is a saddle that was converged on DFT's forces, with a negative curvature along its mode. DFT relaxations from its two sides gave the structures before and after it. Those could stop at 0.05 eV/Å, so either may be a shelf and no true minimum.", "top_above_the_reactants_eV": {"rev-vdW-DF2": 0.19, "r²SCAN+rVV10": 0.22, "optB88-vdW": 0.2, "RPBE": 0.13, "range": "0.09 eV, 49% of their mean size (0.03 eV without RPBE)"}, "top_above_the_free_molecule_eV": {"rev-vdW-DF2": -0.97, "r²SCAN+rVV10": -1.2, "optB88-vdW": -0.92, "RPBE": -0.4, "range": "0.80 eV, 92% of their mean size (0.28 eV without RPBE)", "signs": "agree"}, "reaction_energy_eV": {"rev-vdW-DF2": 0.01, "r²SCAN+rVV10": 0.02, "optB88-vdW": 0.01, "RPBE": -0.09, "range": "0.11 eV, of values near zero (0.01 eV without RPBE)", "signs": "too near zero to tell"}, "rates": {"about": "By transition-state theory, at kT/h over the highest in free energy of the top and the two sides, with no tunnelling, diffusion or count of equivalent paths. Where two fragments meet, a constant is per site, and is to be multiplied by both coverages. The adsorbate's atoms vibrate harmonically on a rigid slab, with imaginary modes and those under 50 cm⁻¹ raised to that, which understates the entropy of what is loosely bound.", "°C": [200, 300, 400], "forward": {"rev-vdW-DF2_zero_point_change_to_the_top_eV": -0.1, "rev-vdW-DF2_prefactor_over_the_top_at_300_°C_per_s": "2.5e+13", "log10_rate_constant_per_s": {"rev-vdW-DF2": [12.3, 12.6, 12.8], "r²SCAN+rVV10": [12.0, 12.3, 12.5], "optB88-vdW": [12.2, 12.5, 12.7], "RPBE": [13.0, 13.1, 13.1], "range": [1.0, 0.8, 0.6], "range_without_RPBE": [0.3, 0.3, 0.3]}}, "backward": {"rev-vdW-DF2_zero_point_change_to_the_top_eV": -0.03, "rev-vdW-DF2_prefactor_over_the_top_at_300_°C_per_s": "3.6e+12", "log10_rate_constant_per_s": {"rev-vdW-DF2": [10.9, 11.2, 11.5], "r²SCAN+rVV10": [10.7, 11.0, 11.3], "optB88-vdW": [10.8, 11.1, 11.4], "RPBE": [10.5, 10.9, 11.1], "range": [0.4, 0.3, 0.4], "range_without_RPBE": [0.2, 0.2, 0.2]}}, "from_the_gas": {"about": "Of an ideal gas that is trapped at every collision, and then either leaves or takes this step, on 15 sites a nm².", "collisions_per_site_and_s_at_10_Pa": [11000.0, 10000.0, 9600.0], "log10_chance_per_collision": {"rev-vdW-DF2": [0.0, 0.0, 0.0], "r²SCAN+rVV10": [0.0, 0.0, 0.0], "optB88-vdW": [0.0, 0.0, 0.0], "RPBE": [0.0, -0.1, -0.2], "range": [0.0, 0.1, 0.2], "range_without_RPBE": [0.0, 0.0, 0.0]}}}, "in_rev-vdW-DF2": {"apart": {"BHF2*": "F to 1 Mo (×2); B to 3 Mo; H to 1 Mo", "BF2*": "F to 1 Mo; B to 2 Mo", "H*": "H to 3 Mo"}, "along_the_path": {"before": {"eV_against_the_top_on_the_structures_mesh": -0.12, "parting_B2–H3_Å": 1.35, "bonded": "F to 1 Mo; B to 3 Mo; H to 1 Mo"}, "top": {"eV_against_the_top_on_the_structures_mesh": 0.0, "parting_B2–H3_Å": 1.79, "bonded": "F to 1 Mo; B to 3 Mo; H to 2 Mo"}, "after": {"eV_against_the_top_on_the_structures_mesh": -0.23, "parting_B2–H3_Å": 3.36, "bonded": "F to 1 Mo; B to 2 Mo; H to 3 Mo"}}, "at_the_top": {"bonds_to_the_slab_Å": {"F1–Mo(s)": [2.34], "B2–Mo(s)": [2.33, 2.61, 2.73], "H3–Mo(s)": [1.83, 2.17]}, "own_bonds_Å": {"F1–B2": 1.42, "B2–F4": 1.34}, "bader_charge_e": -0.81, "bader_charges_e": {"F1": -0.85, "B2": 1.25, "H3": -0.37, "F4": -0.84}, "work_function_eV": {"clean": 4.84, "with_it": 5.08}, "d_band_centre_of_the_bonded_atoms_when_clean_eV": -0.21, "largest_move_of_a_slab_atom_Å": 0.1, "wavenumbers_cm-1": "377i 63 85 118 187 235 408 528 633 863 1168 1513", "structure_Å": "F1 0.00 0.00 2.29; B2 0.29 1.36 1.97; H3 2.00 1.09 1.49; F4 0.23 2.11 3.08; Mo(s) -0.38 -0.43 0.02; Mo(s) -1.25 2.17 0.03; Mo(s) 1.42 2.11 0.08; Mo(s) 2.45 -0.44 0.02"}}, "notes": ["No barrier was sought between the gas and its adsorbed state."], "run_times": ["a search for a fragment's poses with the learned potential PET-MAD (68 atoms): 256 s on 16 vCPUs (Intel Xeon).", "a search for a step's saddles with the learned potential PET-MAD (68 atoms): 475 s on 16 vCPUs (Intel Xeon).", "rev-vdW-DF2 search for a saddle and its ends in our DFT code, with the learned potential PET-MAD choosing the steps, 2 runs (68 atoms): 597 to 656 s each on 16 vCPUs (AMD EPYC).", "rev-vdW-DF2 relaxation of a slab in our DFT code (64 atoms): 29 s on 16 vCPUs (AMD EPYC).", "rev-vdW-DF2 single point on a slab in our DFT code, with a search for lower electronic states, 3 runs (64 to 68 atoms): 19 to 691 s each on 16 vCPUs (AMD EPYC, Intel Xeon).", "r²SCAN+rVV10 single point on a slab in our DFT code, with a search for lower electronic states, 2 runs (64 to 68 atoms): 123 to 147 s each on 16 vCPUs (AMD EPYC).", "optB88-vdW single point on a slab in our DFT code, with a search for lower electronic states, 2 runs (64 to 68 atoms): 37 to 58 s each on 16 vCPUs (AMD EPYC).", "RPBE single point on a slab in our DFT code, with a search for lower electronic states, 2 runs (64 to 68 atoms): 32 to 59 s each on 16 vCPUs (AMD EPYC).", "searches for saddles and their ends with a learned potential, and not DFT (68 atoms): 5 s on one shared H100.", "rev-vdW-DF2 force constants of an adsorbate by finite differences in our DFT code (68 atoms): 269 s on 16 vCPUs (AMD EPYC)."]}